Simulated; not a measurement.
{"formula": "Ba2Zn2O2TeSe", "space_group": "P3m1", "property": "surface energy and band edges", "of": {"face": "(0 1 -1 1)", "terminations": ["O, with Ba at 0.44 Å beneath it as cut", "Zn, with Te at 0.35 Å beneath it as cut"]}, "method": {"name": "r²SCAN on a slab", "program": "dft"}, "notes": ["The slab's two sides differ, so its energy and stress are their means, and any pair of numbers is in the order of the terminations.", "The slab is bare and stoichiometric. A learned potential (PET-OMat) chose its cut.", "The values leave out spin–orbit coupling.", "The remaining notes are on the crystal's structure and ground state.", "The gap of an oxide of Zn, Cd, In or tetravalent Sn in r²SCAN is often half the real one.", "With spin–orbit coupling a gap in r²SCAN is usually too narrow, so it needn't be nearer the real one than the gap without."], "caution": "Some of these results are doubtful; see the notes after them.", "structure": {"cell": {"a": 4.248, "c": 12.517}, "sites": [["Ba", "1a", 0, 0, 0], ["Ba", "1b", "1/3", "2/3", 0.4819], ["Zn", "1c", "2/3", "1/3", 0.2711], ["Zn", "1c", "2/3", "1/3", 0.7892], ["O", "1c", "2/3", "1/3", 0.4217], ["O", "1c", "2/3", "1/3", 0.9403], ["Te", "1a", 0, 0, 0.7044], ["Se", "1b", "1/3", "2/3", 0.2038]], "relaxed_in": "r²SCAN", "starting_structure": "a calculated one from the Open Quantum Materials Database", "slab": {"atoms": 40, "thickness_A": 17.6, "surface_cell": {"a": 4.25, "b": 13.22, "gamma": 99.2}}}, "values": {"mean_surface_energy_J_per_m2": null, "ionisation_energy_eV": null, "electron_affinity_eV": null}, "ground_state": {"method": "r²SCAN", "program": "dft", "energy_above_hull_meV_per_atom": 43, "magnetic_order": "none"}, "notes_on_the_results": {"notes": ["As cut, the slab has an electric field inside, from a polar cut or from charge that passes between its sides, and it wasn't relaxed. Another termination of this face needn't have one. Such a field tilts a slab's levels, and makes its energy depend on its thickness. So its figures are unreliable, and none is given as a value.", "The cut breaks 3.6 Ba–O (2.56 to 2.57 Å), 3.6 Ba–Te (3.71 Å), 1.8 Ba–Se (3.54 Å), 1.8 Zn–Se (2.59 Å) and 1.8 Zn–Te (2.67 Å) bonds per nm², for the two new faces together."], "on_the_method": {"known_error": "None applies, since it gives no value."}}, "run_times": {"this_property": ["The learned potential PET-OMat, first guess at the structure, which DFT may not use (8 atoms): 9 s on 4 vCPUs (Intel Xeon).", "The learned potential PET-OMat, screening and relaxations of candidate slabs, 4 runs (at most 128 atoms): from 28 s (1 face) to 2.6 min (12 faces) on 16 vCPUs (AMD EPYC), summing to 4.7 min.", "r²SCAN relaxation in a fixed cell, 4 runs (cell with vacuum): from 25 s (24 atoms, 8 k-points, 6 steps) to 61 s (64 atoms, 6 k-points, 5 steps) on 16 vCPUs (Intel Xeon), summing to 3.0 min.", "r²SCAN single point, 10 runs: from 20 s (40 atoms, 6 k-points, cell with vacuum) to 3.9 min (40 atoms, 65 k-points, cell with vacuum) on 16 vCPUs (Intel Xeon), summing to 12 min.", "r²SCAN single point, 7 runs: from 11 s (8 atoms, 70 k-points) to 46 s (24 atoms, 10 k-points, cell with vacuum) on 4 vCPUs, summing to 2.7 min.", "r²SCAN single point with band energies, 2 runs (cell with vacuum): 1.8 min (40 atoms, 10 k-points, bands at 21 k-points) and 2.2 min (64 atoms, 6 k-points, bands at 17 k-points) on 16 vCPUs (Intel Xeon).", "r²SCAN single point with band energies, 2 runs (8 atoms, bands at 1 k-point): 7 s (50 k-points) and 11 s (144 k-points) on 4 vCPUs (Intel Xeon).", "HSE06 single point, 3 runs: from 19 s (24 atoms, 3 k-points, cell with vacuum) to 34 s (40 atoms, 2 k-points, cell with vacuum) on 16 vCPUs, summing to 74 s.", "Together these used 6.9 vCPU-hours.", "These runs were for 4 cuts of its faces together."]}}